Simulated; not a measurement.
{"formula": "FeAuI4", "space_group": "I-4", "property": "magnetocrystalline anisotropy and orbital moments", "method": {"name": "r²SCAN with spin–orbit coupling, in the projected form, by second variation", "program": "dft", "known_error": "On insulators with first-row d³ or high-spin d⁵ ions in our tests, it missed the measured anisotropy by up to 0.35 meV per magnetic atom. On eight of those in the DFT code, second variation missed by up to 0.13 meV, which was half of that crystal's measured value, and gave the wrong sign for one with a tiny anisotropy. r²SCAN has no unique form for spins that can tilt. On 60 random magnets with small cells, in the DFT code but with older PAW data and coarser k-meshes, the spin–orbit part in its multicollinear form, which we trust less, differed from the projected form's by a median of 21%, and had the other sign for 6. In the projected form, second variation came within 10% of self-consistent runs for 56 of the 58 of those that had both."}, "notes": ["These values belong to the calculated collinear order, which may well not be the real one, and another order would have others.", "With so heavy an element, second variation can be a third off a self-consistent result.", "None of the insulators with first-row d³ or high-spin d⁵ ions that we set against measurement had a measured anisotropy over 0.3 meV per magnetic atom. Where the calculated one was larger, PBE and r²SCAN have differed by as much as a factor of two or three.", "The anisotropy is for 0 K, and includes the dipolar energy. We haven't tested the orbital moments against measurements.", "The remaining notes are on the crystal's structure and ground state.", "In our tests on five chlorides and bromides, the gap in r²SCAN with a U was up to 1.5 eV too narrow.", "With spin–orbit coupling a gap in r²SCAN+U+rVV10 is usually too narrow, so it needn't be nearer the real one than the gap without.", "r²SCAN+U+rVV10 can choose the wrong magnetic order, or give one to a crystal that really has none."], "caution": "Some of these results are doubtful; see the notes after them.", "structure": {"cell": {"a": 6.129, "c": 11.67}, "sites": [["Fe", "2a", 0, 0, 0], ["Au", "2c", 0, 0.5, 0.25], ["I", "8g", 0.2287, 0.2643, 0.8784]], "relaxed_in": "r²SCAN+U+rVV10 (U = 2.5 eV on Fe)", "starting_structure": "a calculated one, made by putting other elements into a structure from the Materials Project or the Crystallography Open Database and relaxing it with the learned potential PET-OMat"}, "values": {"anisotropy_constant_MJ_per_m3": 0.21, "anisotropy_energy_meV_per_magnetic_atom": 0.29, "easy_axis": "c", "direction_is_clear_of_the_known_error": false, "orbital_moments_μB": {"spins along c": {"Fe": 0.13, "I": 0.022}, "spins along a": {"Fe": 0.134, "I": 0.022}}}, "ground_state": {"method": "r²SCAN+U+rVV10", "program": "dft", "energy_above_hull_meV_per_atom": 104, "magnetic_order": "antiferromagnetic"}, "notes_on_the_results": {"notes": ["In the calculated order, spins are parallel out to 6.13 Å, and opposed in all of the Fe–Fe pairs at 7.27 Å and in none at 8.67 Å. The real crystal's pattern can be another.", "Spin–orbit coupling is added to the collinear state by second variation. In r²SCAN the spin moments within atomic spheres are Fe ±3.67, I ±0.11 μB. This calculation leaves out the U, so its moments and gap differ from the ground state's. Without spin–orbit coupling, and on a rough k-mesh, the gap is about 0.9 eV.", "The easy axis comes out as c. Spins at right angles to it, along a, cost 0.289 meV per magnetic atom more, so K = 0.211 MJ/m³, to within about 0.021 from the k-points and their smearing. In our tests on insulators semilocal functionals have missed by as much as this K, so which direction is easiest is in some doubt.", "In meV per magnetic atom, the energy along a less that along c is made of +0.320 from spin–orbit coupling in second variation and −0.031 from the dipolar fields between the atoms (without a sample's shape). Half the change in each element's spin–orbit energy is Fe −0.145, Au +0.149, I +0.253. That splits what two elements cause together equally between them, and would add up to the first part if second order were exact.", "Orbital moments are means over a site's atoms, projected on orthogonalised (Löwdin) atomic orbitals, in second variation, and positive where parallel to the atom's spin.", "The dipolar part is summed over the spin density of the run without spin–orbit coupling. It leaves out each atom's field on itself, taking an atom to be all the points that lie nearest to it.", "In its projected form, r²SCAN sees the spin density only along the direction that is being tested, so a tilt of the spins away from that direction has no exchange field.", "The finest k-mesh has 432 points, with a smearing of 0.05 eV. The directions are compared by their free energies at that smearing. The PAW data and the cutoff, of 561 eV, are the defaults of the DFT code."]}, "run_times": {"this_property": ["r²SCAN single point, 2 runs (12 atoms, spin-polarised): 26 s (32 k-points) and 45 s (54 k-points) on 8 vCPUs (Intel Xeon).", "NumPy and SciPy, dipolar sum over the spin density: 14 s on 8 vCPUs (Intel Xeon).", "r²SCAN single point with force-theorem magnetic anisotropy, continued from the converged state (12 atoms, 54 k-points, 432-point k-mesh for the non-self-consistent bands, spin-polarised): 8.9 min on 8 vCPUs (Intel Xeon).", "Together these used 83 vCPU-minutes."]}}